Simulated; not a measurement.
{"formula": "BaTeO4", "space_group": "I4_1/a", "property": "refractive index and optical absorption", "method": {"name": "r²SCAN by independent particles, moved to HSE06's gap, without excitons, local fields, phonons or spin–orbit coupling", "program": "dft", "known_error": "In our tests on 54 crystals with direct gaps over 1.2 eV, it missed the refractive index measured below the gap by 3% on average, while Abbe numbers were about a quarter too high, and absorption near the edge was often only half the measured."}, "notes": ["If p, d or f levels of Te form a band edge, spin–orbit coupling mixes them, which can shrink the spread between polarisations.", "The remaining notes are on the crystal's structure and ground state.", "The gap in r²SCAN is typically 20 to 30% too narrow, by our tests."], "values": {"refractive_index_at_long_wavelengths": 1.81, "electronic_permittivity": 3.27, "refractive_index_at_589_nm": 1.84, "refractive_index_at_589_nm_by_polarisation": {"across c": 1.84, "along c": 1.83}, "birefringence_at_long_wavelengths": 0.013, "birefringence_at_589_nm": 0.013, "abbe_number": 36, "onset_of_direct_absorption_at_1_per_μm_eV": 4.67, "onset_above_band_gap_eV": 0.05, "onset_of_direct_absorption_at_10_per_μm_eV": 5.15, "direct_absorption_at_589_nm_per_μm": 0, "efficiency_of_an_ideal_solar_cell_0.5_μm_thick_by_direct_absorption_percent": 0.0}, "structure": {"origin_choice": 2, "cell": {"a": 5.698, "c": 12.598}, "sites": [["Ba", "4a", 0, 0.25, 0.125], ["Te", "4b", 0, 0.25, 0.625], ["O", "16f", 0.1354, 0.0192, 0.7044]], "relaxed_in": "r²SCAN", "starting_structure": "a calculated one from the Open Quantum Materials Database"}, "ground_state": {"method": "r²SCAN", "program": "dft", "energy_above_hull_meV_per_atom": 56, "magnetic_order": "none"}, "notes_on_the_results": {"notes": ["Every transition is moved up by 1.20 eV, which makes the least direct gap 4.63 eV, as in HSE06. That is also its band gap.", "The transition across r²SCAN's least direct gap, at Γ, is allowed: its Kane energy 2|p|²/m is 1.08 eV, as a mean over polarisations (1.6 across c and 0.00 along c). That is summed over the 2 transitions within about 0.03 eV of the lowest. Another strong transition lies only 0.15 eV higher, and isn't counted.", "Some polarisation reaches 1 per μm at 4.65 eV, and at 4.77 eV all of them do, a spread of 0.12 eV. By axis, it is first reached at 4.65 eV across c and 4.77 eV along c.", "Up to 12 eV, the mean ε₂, smoothed by 0.1 eV, has peaks of 3.0 at 5.8 eV, 1.8 at 7.0 eV and 6.1 at 9.7 eV.", "The onsets share the error of HSE06's gap. In our tests on crystals other than halides to which it gave 4 to 6 eV, HSE06 missed 14 measured band gaps by 0.4 eV on average, nearly always too narrow, and 28 edges of absorption by as much, either way.", "The remaining notes are on the crystal's structure and ground state.", "The crystal lies 56 meV per atom above another structure of this formula, one from the Materials Project in space group Pbcn."]}, "run_times": {"this_property": ["HSE06 single point with band energies (12 atoms, 32 k-points, bands at 2 k-points): 8 s on 16 vCPUs (AMD EPYC).", "r²SCAN single point with independent-particle optics (12 atoms, 75 k-points, 102 bands, k·p interpolation between the k-points): 26 s on 4 vCPUs (Intel Xeon).", "r²SCAN single point with independent-particle optics (12 atoms, 75 k-points, 1 k-point for the optics, 31 empty bands): 10 s on 4 vCPUs (Intel Xeon).", "Together these used 4.5 vCPU-minutes."]}}